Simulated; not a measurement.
{"fragment": "SiH3N(CH3)2", "formula": "SiC2H9N", "face": "CsCl-type RuSi(110)", "about": "Part of a network of reactions for the thermal atomic layer deposition of RuSi on itself. The slab was cut from the crystal at rev-vdW-DF2's lattice (a = 2.931 Å), and is 6.3 Å thick, with its lowest 50% of atoms held and Ru and Si outermost. In rev-vdW-DF2 it had the lowest surface energy of 8 endings of 5 low-index faces that aren't polar, each in its smallest cell, at chemical potentials midway between those of the film's equilibria with its two neighbouring solids. In rev-vdW-DF2's tests of this slab with Cl, CO and an adatom, a finer k-mesh than the energies' moved an energy of adsorption by up to 0.03 eV (1.5%), a wider cell (where the site was the same) by 0.02 eV (1.1%), and more held layers by 0.04 eV (2.2%), where the percentages are of those energies' mean size. The film is taken to be this form of the crystal, though it may grow in another, or be amorphous.", "method": "Plane-wave PAW DFT. rev-vdW-DF2 made the structures and vibrations, from starts that learned potentials proposed, and r²SCAN+rVV10, optB88-vdW and RPBE are single points on those structures. optB88-vdW is close kin to rev-vdW-DF2, so their agreement shows little, and RPBE has no dispersion, so it binds large fragments too weakly. A star marks what is adsorbed. Each fragment is alone in its cell on a clean face, where a film that grows is crowded and rough. Energies are electronic, with no zero-point energy unless they say so. The slab is Ru32Si32, with its lowest 32 atoms held, in a cell of 0.97 nm² by 25 Å, with a dipole correction. Its k-mesh is 2×2 shifted for structures and 3×3 for energies, which are extrapolated from a Gaussian smearing of 0.2 eV. Each energy had a search for lower electronic states. rev-vdW-DF2's also tested for a magnet, and the other methods have spin only where it found one. Free molecules and solids were relaxed in rev-vdW-DF2 too, in cells and meshes of their own, and each method has one cutoff for them and the slab. Atoms count as bonded within 1.22 times the sum of their covalent radii plus 0.1 Å, and hollows of different stacking aren't told apart. Wavenumbers are with the slab held still, so by the reduced mass the stretch of a bond to one of its atoms is too low, by up to about half where that atom is much the lighter.", "search": "The learned potential PET-MAD relaxed 112 starts, which were made by bringing the free molecule down onto the face, and as that could put its centre on the slab, 48 more that were docked. It then tried 64 changes to the lowest. Another learned potential relaxed 144 more starts. DFT relaxed 5 of the proposed structures.", "known_errors": ["Against 9 binding energies of H, O and small molecules on Ru, Rh and Ir, derived from measurements, the mean absolute error was 0.33 eV (29% of the mean size) in rev-vdW-DF2, 0.49 (43%) in r²SCAN+rVV10, 0.33 (29%) in optB88-vdW and 0.29 (25%) in RPBE. In rev-vdW-DF2, all of them were too strong. RPBE's error is mostly that of NH₃ and two alkanes, which it binds too weakly or not at all. In rev-vdW-DF2, 7 differences between them of over 0.2 eV (0.61 on average) were 25% off, and 100% had the right sign. So rev-vdW-DF2 missed our pass mark (0.2 eV and 25%, with differences under 50% off and 85% right in sign). Trends between faces are barely tested. No measured case had a halogen, a precursor or a large ligand, or was on Mo or a compound.", "A random 75 early fragments were searched again, about three times as hard and from another seed. In rev-vdW-DF2 that found a state over 0.1 eV lower (3% of a mean formation energy) in 6 of them, by at most 0.8 eV. The larger ones among them had had about 50 to 65 starts on PET-MAD, where later ones have 112."], "first_starts_that_became_something_else_on_PET-MAD": {"SiH2N(CH3)2* + H*": 52}, "adsorption_energy_eV": {"reaction": "SiH3N(CH3)2(g) → SiH3N(CH3)2*", "rev-vdW-DF2": -2.11, "r²SCAN+rVV10": -2.32, "optB88-vdW": -1.94, "RPBE": -0.89, "range": "1.43 eV, 79% of their mean size (0.38 eV without RPBE)", "signs": "agree"}, "formation_energy_eV": {"reaction": "2 CH4(g) + NH3(g) + SiH4(g) → SiH3N(CH3)2* + 3 H2(g)", "rev-vdW-DF2": -0.49, "r²SCAN+rVV10": -0.47, "optB88-vdW": -0.36, "RPBE": 1.25, "range": "1.74 eV, 271% of their mean size (0.13 eV without RPBE)", "signs": "differ, but only by RPBE's"}, "desorption": {"about": "Whole, by detailed balance with an ideal gas, assuming that every collision sticks with no barrier, on 15 sites a nm². It may react sooner. The adsorbate's atoms vibrate harmonically on a rigid slab, with imaginary modes and those under 50 cm⁻¹ raised to that, which understates the entropy of what is loosely bound.", "°C": [200, 300, 400], "rev-vdW-DF2_zero_point_change_on_adsorbing_eV": 0.01, "free_energy_of_adsorption_at_10_Pa_eV": {"rev-vdW-DF2": [-0.66, -0.36, -0.07], "r²SCAN+rVV10": [-0.88, -0.58, -0.28], "optB88-vdW": [-0.49, -0.2, 0.1], "RPBE": [0.56, 0.86, 1.15]}, "log10_rate_constant_per_s": {"rev-vdW-DF2": [-3.1, 0.7, 3.4], "r²SCAN+rVV10": [-5.4, -1.2, 1.8], "optB88-vdW": [-1.3, 2.2, 4.6], "RPBE": [9.9, 11.5, 12.5], "range": [15.3, 12.7, 10.7], "range_without_RPBE": [4.1, 3.4, 2.8]}}, "in_rev-vdW-DF2": {"bonded": "N to 1 Si; Si to 2 Ru and 1 Si; H to 1 Ru (×2)", "bonds_to_the_slab_Å": {"N5–Si(s)": [2.09], "Si10–Ru(s)": [2.38, 2.38], "Si10–Si(s)": [2.65], "H12–Ru(s)": [1.69], "H13–Ru(s)": [1.69]}, "own_bonds_Å": {"C1–N5": 1.48, "N5–C6": 1.48, "N5–Si10": 1.85, "Si10–H11": 1.5, "Si10–H12": 1.81, "Si10–H13": 1.81}, "bader_charge_e": -0.01, "bader_charges_e": {"C1": 0.29, "N5": -1.48, "C6": 0.29, "Si10": 2.04}, "work_function_eV": {"clean": 5.14, "with_it": 3.93}, "d_band_centre_of_the_bonded_atoms_when_clean_eV": -1.33, "largest_move_of_a_slab_atom_Å": 0.45, "wavenumbers_cm-1": "104 108 158 193 207 227 230 316 341 368 426 461 484 569 616 740 825 834 898 1011 1072 1102 1141 1209 1382 1410 1418 1428 1438 1447 1719 1732 2126 2920 2924 2986 2987 3036 3038", "structure_Å": "C1 0.00 0.00 3.17; H2 0.23 0.96 2.69; H3 -0.29 0.19 4.22; H4 0.91 -0.63 3.15; N5 -1.10 -0.70 2.46; C6 -1.39 -1.96 3.17; H7 -0.50 -2.61 3.15; H8 -1.66 -1.75 4.22; H9 -2.22 -2.49 2.69; Si10 -2.54 0.32 1.91; H11 -3.24 0.82 3.13; H12 -1.58 1.85 1.68; H13 -3.66 -1.08 1.68; Si(s) -0.75 -0.94 0.42; Ru(s) -1.71 1.53 0.03; Ru(s) -3.40 -0.85 0.03"}, "run_times": ["a search for a fragment's poses with the learned potential PET-MAD (77 atoms): 728 s on 16 vCPUs (AMD EPYC).", "relaxations with a learned potential, and not DFT (77 atoms): 30 s on one shared H100.", "rev-vdW-DF2 relaxation of a slab, 6 runs (64 to 77 atoms): 22 to 997 s each on 16 vCPUs (AMD EPYC, Intel Xeon).", "rev-vdW-DF2 single point on a slab, with a search for lower electronic states, 3 runs (64 to 77 atoms): 13 to 295 s each on 16 vCPUs (AMD EPYC).", "r²SCAN+rVV10 single point on a slab, with a search for lower electronic states, 2 runs (64 to 77 atoms): 79 to 180 s each on 16 vCPUs (AMD EPYC, Intel Xeon).", "optB88-vdW single point on a slab, with a search for lower electronic states, 2 runs (64 to 77 atoms): 22 to 61 s each on 16 vCPUs (AMD EPYC, Intel Xeon).", "RPBE single point on a slab, with a search for lower electronic states, 2 runs (64 to 77 atoms): 19 to 118 s each on 16 vCPUs (AMD EPYC, Intel Xeon).", "rev-vdW-DF2 force constants of an adsorbate by finite differences in the DFT code, 3 runs (77 atoms): 260 to 2,795 s each on 16 vCPUs (AMD EPYC, Intel Xeon)."]}